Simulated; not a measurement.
{"formula": "K2NaOCl", "space_group": "Amm2", "property": "refractive index and optical absorption", "method": {"name": "r²SCAN+rVV10 by independent particles, moved to HSE06's gap, without excitons, local fields, phonons or spin–orbit coupling", "program": "dft", "known_error": "In our tests on 54 crystals with direct gaps over 1.2 eV, it missed the refractive index measured below the gap by 3% on average, while Abbe numbers were about a quarter too high, and absorption near the edge was often only half the measured."}, "notes": ["The onsets share the error of HSE06's gap. In our tests on 150 semiconductors to which it gave 1 to 4 eV, HSE06 missed the measured gap by 0.3 eV on average, and was up to about 1 eV too narrow in ionic ones.", "The remaining notes are on the crystal's structure and ground state.", "The gap in r²SCAN+rVV10 is typically 20 to 30% too narrow, by our tests."], "structure": {"cell": {"a": 4.36, "b": 7.349, "c": 7.348}, "sites": [["K", "4d", 0, 0.2491, 0], ["Na", "2b", 0.5, 0, 0.2534], ["O", "2a", 0, 0, 0.2507], ["Cl", "2b", 0.5, 0, 0.7482]], "relaxed_in": "r²SCAN+rVV10", "starting_structure": "a calculated one, made by putting other elements into a structure from the Materials Project or the Crystallography Open Database and relaxing it with the learned potential PET-OMat"}, "values": {"refractive_index_at_long_wavelengths": 1.6, "electronic_permittivity": 2.57, "refractive_index_at_589_nm": 1.65, "refractive_index_at_589_nm_by_polarisation": {"along a": 1.64, "along b": 1.65, "along c": 1.65}, "birefringence_at_long_wavelengths": 0.01, "birefringence_at_589_nm": 0.009, "abbe_number": null, "onset_of_direct_absorption_at_1_per_μm_eV": 2.77, "onset_above_band_gap_eV": 0.04, "onset_of_direct_absorption_at_10_per_μm_eV": 5.44, "direct_absorption_at_589_nm_per_μm": 0, "efficiency_of_an_ideal_solar_cell_0.5_μm_thick_by_direct_absorption_percent": 7.1}, "ground_state": {"method": "r²SCAN+rVV10", "program": "dft", "energy_above_hull_meV_per_atom": 61, "magnetic_order": "none"}, "notes_on_the_results": {"notes": ["Every transition is moved up by 0.96 eV, which makes the least direct gap 2.73 eV, as in HSE06. That is also its band gap.", "The transition across r²SCAN+rVV10's least direct gap, at Γ, is weak: its Kane energy 2|p|²/m is 0.75 eV, as a mean over polarisations (0.00 along a, 1.1 along b and 1.1 along c). That is summed over the 2 transitions within about 0.03 eV of the lowest. No transition at that point up to 3.0 eV higher has a mean Kane energy of 1 eV.", "Some polarisation reaches 1 per μm at 2.75 eV, and at 3.11 eV all of them do, a spread of 0.36 eV. By axis, it is first reached at 3.11 eV along a, 2.75 eV along b and 2.75 eV along c.", "Up to 10 eV, the mean ε₂, smoothed by 0.1 eV, has peaks of 1.8 at 7.3 eV and 2.4 at 9.4 eV.", "The mean index rises by 0.0509 from 656 to 486 nm, for an Abbe number of 12.7, which doesn't count, since the crystal absorbs at or near those wavelengths.", "Sunlight (AM1.5G) offers 3.7 mA/cm² above the band gap of 2.73 eV, of which a film 500 nm thick on a mirror, with no reflection at its front, absorbs 3.2. With only the radiative loss of a perfect absorber with that gap, a film's efficiency would be 7.1%.", "The remaining notes are on the crystal's structure and ground state.", "The crystal's structure is within 0.1 Å of space group P4/mmm."]}, "run_times": {"this_property": ["HSE06 single point with band energies (5 atoms, 90 k-points, bands at 3 k-points): 18 s on 16 vCPUs (Intel Xeon).", "r²SCAN+rVV10 single point with independent-particle optics (5 atoms, 128 k-points, 43 bands, k·p interpolation between the k-points): 29 s on 4 vCPUs (Intel Xeon).", "r²SCAN+rVV10 single point with independent-particle optics (5 atoms, 128 k-points, 1 k-point for the optics, 10 empty bands): 13 s on 4 vCPUs (Intel Xeon).", "Together these used 7.6 vCPU-minutes."]}}